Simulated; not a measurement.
{"formula": "Y3Pd4Ga4", "space_group": "Immm", "property": "relaxed structure and formation energy", "method": {"name": "r²SCAN", "program": "dft", "known_error": "On alloys and other crystals with few anions or none in our tests, it missed measured formation enthalpies by 0.05 eV per atom and volumes by 1.5% on average. Its competing phases and elements may have used any of our builds. Put on one zero, their energies agreed within 0.13 meV per atom in nine of ten, but about one magnetic run in fifty ended in another state."}, "notes": ["A learned potential took the relaxation's first steps, and DFT finished it. No distortion of lower symmetry was looked for, except any that an order of spins or orbitals brings, so the crystal may be unstable against one.", "The hull is built from a list of measured and predicted phases of these elements, in the same method. Most of those were relaxed by a learned potential and then loosely by DFT, which in a few left the potential's cell as it was.", "In our tests the cohesive energies of 22 transition metals missed by 0.4 eV per atom on average, and a compound carries its elements' errors in proportion.", "The states at the Fermi level are averaged over about 0.1 eV.", "A label such as Y1 counts that element's sites, in the structure's order.", "The formation energy is relative to hcp Y (ferromagnetic in r²SCAN, unlike the real metal; the moments lower that metal by about 40 meV per Y atom), fcc Pd (ferromagnetic in r²SCAN, unlike the real metal; the moments lower that metal by about 10 meV per Pd atom) and α-Ga.", "Our list of phases has no other structure of this formula, so none was compared."], "structure": {"cell": {"a": 4.165, "b": 7.047, "c": 14.183}, "sites": [["Y", "2a", 0, 0, 0], ["Y", "4j", 0.5, 0, 0.3723], ["Pd", "4h", 0, 0.1983, 0.5], ["Pd", "4i", 0, 0, 0.2132], ["Ga", "8l", 0, 0.3032, 0.3277]], "relaxed_in": "r²SCAN", "before_relaxation": {"source": "a calculated one from the Alexandria database", "space_group": "Immm", "cell": {"a": 4.19, "b": 7.118, "c": 14.268}, "sites": [["Y", "2a", 0, 0, 0], ["Y", "4j", 0.5, 0, 0.3734], ["Pd", "4h", 0, 0.1981, 0.5], ["Pd", "4i", 0, 0, 0.2129], ["Ga", "8l", 0, 0.3011, 0.3271]]}}, "values": {"formation_energy_eV_per_atom": -0.877, "energy_above_hull_meV_per_atom": 27, "cohesive_energy_eV_per_atom": 4.52, "band_gap_eV": 0.0, "states_at_fermi_level_per_eV_per_atom": 0.58, "unenhanced_sommerfeld_coefficient_mJ_per_K2_per_mol_of_atoms": 1.38, "density_g_per_cm3": 7.75, "volume_Å3_per_atom": 18.92, "magnetic_order": "none", "dimensions_of_bonding": 3, "is_polar": false, "nearest_neighbours_Å": {"Pd–Ga": 2.55, "Y–Pd": 2.98, "Y–Ga": 3.05}, "neighbours": {"Y1": "6 Pd (4 at 2.98 and 2 at 3.02 Å) [octahedron]", "Y2": "6 Ga (4 at 3.05 and 2 at 3.16 Å), 6 Pd (2 at 3.07 and 4 at 3.09 Å) and 1 Y at 3.62 Å", "Pd1": "2 Ga at 2.55 Å, 1 Pd at 2.80 Å and 6 Y (2 at 2.98 and 4 at 3.09 Å)", "Pd2": "6 Ga (4 at 2.57 and 2 at 2.68 Å) and 3 Y (1 at 3.02 and 2 at 3.07 Å)", "Ga": "4 Pd (1 at 2.55, 2 at 2.57 and 1 at 2.68 Å), 3 Ga (1 at 2.77 and 2 at 3.12 Å) and 3 Y (2 at 3.05 and 1 at 3.16 Å)"}, "lowest_mixture_of_other_formulas": [{"formula": "YPdGa2", "space_group": "Cmcm", "share_of_atoms": 0.364, "formation_energy_eV_per_atom": -0.857, "structure_is_from": "the Materials Project"}, {"formula": "YPd2Ga", "space_group": "Pnma", "share_of_atoms": 0.364, "formation_energy_eV_per_atom": -0.921, "structure_is_from": "the Materials Project"}, {"formula": "YPdGa", "space_group": "Pnma", "share_of_atoms": 0.273, "formation_energy_eV_per_atom": -0.944, "structure_is_from": "the Materials Project"}], "energy_above_that_mixture_meV_per_atom": 27}, "notes_on_the_results": {"notes": ["The relaxed crystal is itself among the listed phases, one from Alexandria.", "No lower state came from starting with parallel or opposed spins."]}, "run_times": {"relaxation_and_ground_state": ["The learned potential PET-MAD, first guess at the structure, which DFT may not use (11 atoms): 10 s on 4 vCPUs (Intel Xeon).", "r²SCAN single point, 9 runs (11 atoms): from 6 s (160 k-points, light settings) to 21 s (160 k-points, spin-polarised, light settings) on 4 vCPUs (AMD EPYC), summing to 2.0 min.", "r²SCAN single point, 3 runs (22 atoms, spin-polarised, light settings): from 13 s (120 k-points) to 15 s (80 k-points) on 16 vCPUs (AMD EPYC), summing to 42 s.", "r²SCAN relaxation (11 atoms, 192 k-points, 6 steps): 12 s on 16 vCPUs (Intel Xeon).", "r²SCAN single point with band energies (11 atoms, 240 k-points, bands at 171 k-points): 19 s on 16 vCPUs (Intel Xeon).", "Together these used 28 vCPU-minutes."]}}